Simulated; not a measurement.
{"formula": "YCo3C", "space_group": "Pm-3m", "property": "magnetocrystalline anisotropy and orbital moments", "method": {"name": "r²SCAN with spin–orbit coupling, by second variation with a local stand-in for r²SCAN's exchange–correlation kernel in the spins' response", "program": "dft", "known_error": "We haven't tested its orbital moments against measurements."}, "notes": ["Orbital moments are means over a site's atoms, within atomic spheres, in second variation, and positive where parallel to the atom's spin.", "The finest k-mesh has 686 points, with 47 empty bands and a smearing of 0.1 eV.", "The remaining notes are on the crystal's structure and ground state.", "r²SCAN puts the magnetic metals Cr, Fe and Co too low in energy beside many of their compounds, so one that has been made can seem unstable, most of all where that element is among its competing phases.", "r²SCAN can give a metal moments that are too large, or that the real one lacks, and can choose the wrong order."], "structure": {"cell": {"a": 3.953}, "sites": [["Y", "1a", 0, 0, 0], ["Co", "3c", 0, 0.5, 0.5], ["C", "1b", 0.5, 0.5, 0.5]], "relaxed_in": "r²SCAN", "starting_structure": "a calculated one from the Alexandria database"}, "values": {"anisotropy_constant_MJ_per_m3": null, "spin_magnetisation_T": 0.69, "orbital_moments_μB": {"spins along a": {"Y": -0.006, "Co": 0.035}}}, "ground_state": {"method": "r²SCAN", "program": "dft", "energy_above_hull_meV_per_atom": 192, "magnetic_order": "ferromagnetic"}, "notes_on_the_results": {"notes": ["Spin–orbit coupling is added to the collinear state by second variation. In r²SCAN the spin moments within atomic spheres are Y −0.22, Co 1.40, C 0.08 μB.", "The crystal and its order are cubic, so to second order in the coupling no direction is favoured. The fourth-order constant that is left isn't calculated. In a metal it is usually some hundredths of a MJ/m³, but can be much more where an atom has a large orbital moment."]}, "run_times": {"this_property": ["r²SCAN single point with force-theorem magnetic anisotropy (5 atoms, 686 k-points, spin-polarised): 32 s on 4 vCPUs (Intel Xeon)."]}}